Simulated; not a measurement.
{"material": "amorphous Hf₀.₆Y₀.₄O₁.₅₄N₀.₁₇ on SiGe", "family": "amorphous insulators on silicon, germanium and other cubic channels", "design": {"channel": "SiGe", "host": "Hf", "guest": "Y", "share": 0.4, "nitrogen": 0.1}, "what": "one periodic stack of amorphous Hf₀.₆Y₀.₄O₁.₅₄N₀.₁₇ and SiGe(001), with two interfaces", "formula": "Hf26Y17Ge44N9O80Si44", "method": "A stack is periodic, with two abrupt interfaces on SiGe(001), and has no native oxide, interlayer, hydrogen or fixed charge. The insulator has just enough extra anions to take the electrons of the faces' cut bonds. The channel is an unstrained, ordered cell of eight atoms, and not a random alloy. The insulator was melted and quenched between the faces by the learned potential PET-MAD, with every mass set to 25 u, under restraints that keep the channel whole, its back bonds free of anions, the anions apart and the film unpolarised. Then r²SCAN relaxed it for up to about eight steps at one k-point, with the channel's inner planes held, and lined up the two sides by the potentials at their atoms. The insulator's edges are medians over 6 cells of the glass alone, which PET-MAD quenched and r²SCAN relaxed. They are from PBE0 with 1/ε∞ of exact exchange, in one snapshot of PET-MAD's zero-point and 300 K vibrations. The channel's edges are HSE06's at r²SCAN's lattice, with the valence edge raised as spin–orbit coupling raises r²SCAN's. The code is our DFT code, but for the channel's lattice and spin–orbit shift and the glass's ε∞, which are VASP's.", "check_against_measurements": {"summary": "This method failed its check, against internal photoemission from one group on 12 channels and photoemission from seven groups on silicon. Between channels, a change in the insulator's conduction edge over the channel's valence edge was 0.68 eV off (root mean square), where 0.5 was allowed and predicting no change gives 0.70. A change of insulator was 0.69 eV off for electrons, against 0.64, and 0.87 for holes, against 0.92. Without silica, both were about twice as far off as predicting no change. Against internal photoemission, the conduction edges of insulators other than silica lay 0.5 eV too low on silicon, on average, and 0.5 eV too high on germanium. Barriers for holes were 0.7 eV too high on average, and Al₂O₃'s and HfO₂'s on silicon 0.9 to 2.3 eV too high. Nine of the alloy channels weren't compared, SiGe among them. The channel's gap, which the barrier for electrons subtracts, is unchecked, as are the density, the permittivity and the bonds.", "properties": {}}, "caveats": ["The potential feels no long-range field, and it sets where the ions near the interface end up, and so the interface's dipole. Melting eight pairs again in r²SCAN moved their mean barriers by up to 0.7 eV, and the standard errors leave that out.", "A stack has a gap if r²SCAN gives it over 0.3 eV at its one k-point. The others are averaged in, and the mean is unsound if they are the majority.", "By our own rule, a cell is partly crystallised if its cations' strongest Bragg peak is over half a perfect crystal's. Glassy ones have 0.15 to 0.4 of it, and some lie between.", "The hybrid's gaps of these glasses can miss those of real films by about 2 eV either way. Silica's is 9.9 eV against a measured 8.9 (Afanas'ev and Stesmans, 2000)."], "this_stack": {"electron_barrier_ev": 2.118, "hole_barrier_ev": 2.22, "r2scan_gap_at_one_k_point_ev": 0.595}, "mean_of_all_stacks": {"electron_barrier_ev": 1.883, "hole_barrier_ev": 2.455, "percent_with_a_gap": 90.0}, "partly_crystallised": false, "strongest_bragg_peak_of_the_cations": 0.223, "mean_atom_of_the_channel_faces": {"bonds_to_insulator_anions": 2.0, "bonds_to_insulator_cations": 0.0, "bonds_along_the_face": 0.0, "share_with_under_four_bonds": 0.125}, "largest_force_left_ev_angstrom": 0.377, "quench_ps": 13.8, "structure_from_learned_potential": {"lattice_angstrom": [[11.106, 0.0, 0.0], [0.0, 11.106, 0.0], [0.0, 0.0, 30.734]], "sites_fractional": [["Si", 0.0344, 0.0168, 0.4522], ["Ge", 0.2321, 0.2567, 0.462], ["Si", 0.0252, 0.5463, 0.4538], ["Ge", 0.2443, 0.7219, 0.4385], ["Si", 0.5225, 0.9985, 0.4466], ["Ge", 0.7264, 0.2214, 0.4545], ["Si", 0.5639, 0.505, 0.4821], ["Ge", 0.7344, 0.7344, 0.4475], ["Si", 0.1172, 0.385, 0.4104], ["Ge", 0.3696, 0.126, 0.4126], ["Si", 0.1283, 0.8781, 0.4043], ["Ge", 0.4058, 0.6004, 0.4077], ["Si", 0.6088, 0.3802, 0.4169], ["Ge", 0.887, 0.1265, 0.4089], ["Si", 0.6284, 0.8742, 0.4003], ["Ge", 0.883, 0.625, 0.4042], ["Si", 0.0046, 0.2555, 0.363], ["Ge", 0.2528, 0.0049, 0.3614], ["Si", 0.003, 0.7539, 0.3603], ["Ge", 0.2468, 0.5029, 0.3629], ["Si", 0.4978, 0.2513, 0.3662], ["Ge", 0.7565, 0.0059, 0.3608], ["Si", 0.5004, 0.747, 0.3601], ["Ge", 0.7422, 0.4943, 0.3648], ["Si", 0.1223, 0.125, 0.3162], ["Ge", 0.3778, 0.375, 0.3162], ["Si", 0.1223, 0.625, 0.3162], ["Ge", 0.3778, 0.875, 0.3162], ["Si", 0.6223, 0.125, 0.3162], ["Ge", 0.8778, 0.375, 0.3162], ["Si", 0.6223, 0.625, 0.3162], ["Ge", 0.8778, 0.875, 0.3162], ["Si", 0.0027, 0.0, 0.271], ["Ge", 0.2472, 0.25, 0.271], ["Si", 0.0027, 0.5, 0.271], ["Ge", 0.2472, 0.75, 0.271], ["Si", 0.5027, 0.0, 0.271], ["Ge", 0.7472, 0.25, 0.271], ["Si", 0.5027, 0.5, 0.271], ["Ge", 0.7472, 0.75, 0.271], ["Si", 0.1223, 0.375, 0.2258], ["Ge", 0.3778, 0.125, 0.2258], ["Si", 0.1223, 0.875, 0.2258], ["Ge", 0.3778, 0.625, 0.2258], ["Si", 0.6223, 0.375, 0.2258], ["Ge", 0.8778, 0.125, 0.2258], ["Si", 0.6223, 0.875, 0.2258], ["Ge", 0.8778, 0.625, 0.2258], ["Si", 0.0027, 0.25, 0.1807], ["Ge", 0.2472, 0.0, 0.1807], ["Si", 0.0027, 0.75, 0.1807], ["Ge", 0.2472, 0.5, 0.1807], ["Si", 0.5027, 0.25, 0.1807], ["Ge", 0.7472, 0.0, 0.1807], ["Si", 0.5027, 0.75, 0.1807], ["Ge", 0.7472, 0.5, 0.1807], ["Si", 0.1223, 0.125, 0.1355], ["Ge", 0.3778, 0.375, 0.1355], ["Si", 0.1223, 0.625, 0.1355], ["Ge", 0.3778, 0.875, 0.1355], ["Si", 0.6223, 0.125, 0.1355], ["Ge", 0.8778, 0.375, 0.1355], ["Si", 0.6223, 0.625, 0.1355], ["Ge", 0.8778, 0.875, 0.1355], ["Si", 0.0087, 0.9988, 0.0876], ["Ge", 0.2466, 0.2491, 0.0868], ["Si", 0.003, 0.4985, 0.0887], ["Ge", 0.2447, 0.7545, 0.0911], ["Si", 0.5051, 0.0005, 0.0888], ["Ge", 0.7509, 0.2468, 0.0906], ["Si", 0.5056, 0.4955, 0.0912], ["Ge", 0.7536, 0.7445, 0.0896], ["Si", 0.1118, 0.369, 0.0404], ["Ge", 0.3972, 0.1422, 0.0424], ["Si", 0.1345, 0.8798, 0.0404], ["Ge", 0.3737, 0.6202, 0.0513], ["Si", 0.6322, 0.3779, 0.0464], ["Ge", 0.8869, 0.1302, 0.0435], ["Si", 0.6242, 0.8628, 0.0453], ["Ge", 0.8844, 0.6267, 0.0419], ["Si", 0.9607, 0.2782, 0.9902], ["Ge", 0.2924, 0.9985, 0.9963], ["Si", 0.0324, 0.7314, 0.9972], ["Ge", 0.2357, 0.5147, 0.0034], ["Si", 0.5459, 0.2466, 0.9931], ["Ge", 0.7413, 0.0091, 0.0035], ["Si", 0.4854, 0.7419, 0.0039], ["Ge", 0.7483, 0.5004, 0.9953], ["N", 0.1404, 0.6352, 0.4726], ["O", 0.8156, 0.1889, 0.7437], ["Y", 0.2202, 0.5757, 0.6475], ["Hf", 0.86, 0.0889, 0.61], ["O", 0.2344, 0.4556, 0.7717], ["O", 0.2096, 0.519, 0.5703], ["O", 0.6389, 0.1827, 0.8398], ["O", 0.2667, 0.18, 0.6822], ["Y", 0.6465, 0.1132, 0.9075], ["O", 0.0118, 0.6151, 0.6515], ["O", 0.3939, 0.6507, 0.7896], ["O", 0.9865, 0.7759, 0.8563], ["Hf", 0.8901, 0.88, 0.906], ["O", 0.0186, 0.9922, 0.8817], ["Y", 0.1619, 0.0105, 0.6723], ["O", 0.1319, 0.1022, 0.4785], ["O", 0.8228, 0.4246, 0.6874], ["O", 0.3246, 0.4672, 0.9606], ["O", 0.6709, 0.5347, 0.6179], ["O", 0.9789, 0.7967, 0.9544], ["O", 0.3889, 0.5045, 0.8741], ["O", 0.0757, 0.2589, 0.7576], ["O", 0.01, 0.882, 0.6711], ["O", 0.2709, 0.2494, 0.5869], ["O", 0.5025, 0.6793, 0.9564], ["Y", 0.9062, 0.0226, 0.7104], ["N", 0.6802, 0.6898, 0.807], ["Hf", 0.3294, 0.8587, 0.5999], ["O", 0.7779, 0.7465, 0.8883], ["O", 0.2166, 0.9977, 0.6], ["O", 0.9809, 0.9653, 0.5837], ["Hf", 0.4157, 0.7736, 0.6973], ["O", 0.3922, 0.266, 0.8599], ["O", 0.7841, 0.9854, 0.9478], ["O", 0.9893, 0.1411, 0.6584], ["O", 0.5884, 0.8546, 0.6969], ["O", 0.5331, 0.6281, 0.7088], ["O", 0.0206, 0.6603, 0.7715], ["Hf", 0.6785, 0.5419, 0.6806], ["Hf", 0.0101, 0.1772, 0.8788], ["O", 0.8655, 0.4362, 0.5789], ["Hf", 0.7379, 0.0706, 0.7983], ["N", 0.3113, 0.0269, 0.9401], ["O", 0.3473, 0.9268, 0.6641], ["Hf", 0.1629, 0.7573, 0.8694], ["O", 0.5217, 0.9731, 0.8933], ["O", 0.94, 0.5176, 0.4949], ["O", 0.3977, 0.0729, 0.8139], ["Y", 0.7734, 0.6105, 0.559], ["O", 0.1721, 0.5941, 0.8433], ["Hf", 0.5805, 0.043, 0.5402], ["O", 0.7581, 0.9762, 0.8632], ["O", 0.1693, 0.7466, 0.6068], ["Hf", 0.9921, 0.7731, 0.623], ["O", 0.8724, 0.4652, 0.783], ["Hf", 0.932, 0.2955, 0.7898], ["O", 0.7812, 0.2512, 0.5068], ["O", 0.4396, 0.5428, 0.5091], ["Y", 0.6521, 0.3508, 0.5796], ["Hf", 0.1606, 0.6731, 0.5406], ["O", 0.9891, 0.7311, 0.552], ["O", 0.5947, 0.3967, 0.7068], ["Y", 0.9459, 0.3478, 0.6384], ["O", 0.7733, 0.0001, 0.6571], ["Hf", 0.5251, 0.5776, 0.835], ["Y", 0.8677, 0.6245, 0.8266], ["Hf", 0.3932, 0.8456, 0.9208], ["O", 0.5022, 0.914, 0.491], ["Hf", 0.6484, 0.8287, 0.8547], ["O", 0.7643, 0.244, 0.6323], ["O", 0.2535, 0.7383, 0.9233], ["Y", 0.9449, 0.343, 0.5243], ["Hf", 0.674, 0.2408, 0.6959], ["O", 0.5233, 0.4233, 0.7994], ["Hf", 0.4865, 0.4815, 0.9281], ["O", 0.8561, 0.3762, 0.9845], ["O", 0.1217, 0.6205, 0.9854], ["N", 0.8287, 0.9175, 0.7678], ["O", 0.6007, 0.9179, 0.7968], ["O", 0.661, 0.4727, 0.52], ["Hf", 0.3315, 0.0959, 0.8776], ["O", 0.0832, 0.0044, 0.7417], ["O", 0.1922, 0.8112, 0.8052], ["Y", 0.2302, 0.3964, 0.8458], ["O", 0.976, 0.2153, 0.5779], ["O", 0.3339, 0.4145, 0.6772], ["Hf", 0.8725, 0.8809, 0.5396], ["O", 0.1811, 0.1818, 0.8649], ["O", 0.4014, 0.8605, 0.9901], ["N", 0.9009, 0.14, 0.8251], ["O", 0.2872, 0.9099, 0.8683], ["O", 0.0241, 0.346, 0.847], ["O", 0.8142, 0.7729, 0.6018], ["Y", 0.4306, 0.0781, 0.7182], ["Hf", 0.4907, 0.2389, 0.806], ["Y", 0.1361, 0.121, 0.5566], ["O", 0.7778, 0.7621, 0.5021], ["O", 0.1511, 0.3073, 0.5146], ["N", 0.536, 0.3036, 0.9431], ["O", 0.5919, 0.7286, 0.563], ["Hf", 0.3891, 0.2757, 0.6381], ["O", 0.3875, 0.7111, 0.636], ["Hf", 0.202, 0.644, 0.7771], ["O", 0.6201, 0.0942, 0.471], ["Y", 0.4311, 0.4828, 0.7395], ["O", 0.3667, 0.3109, 0.4891], ["N", 0.3099, 0.776, 0.5357], ["Y", 0.3942, 0.8731, 0.8087], ["Y", 0.6492, 0.8698, 0.6234], ["O", 0.6304, 0.122, 0.9853], ["O", 0.373, 0.2658, 0.7534], ["O", 0.4896, 0.9437, 0.5842], ["O", 0.5462, 0.1995, 0.5597], ["Hf", 0.3212, 0.3863, 0.546], ["O", 0.7827, 0.6705, 0.7108], ["O", 0.3714, 0.897, 0.7422], ["Y", 0.9496, 0.5554, 0.7183], ["O", 0.4511, 0.3976, 0.5928], ["O", 0.9909, 0.2209, 0.9431], ["O", 0.5983, 0.6482, 0.4665], ["Hf", 0.4788, 0.7339, 0.5168], ["O", 0.4835, 0.7546, 0.8663], ["Y", 0.0193, 0.9399, 0.8023], ["Hf", 0.6953, 0.7989, 0.7507], ["O", 0.6186, 0.5277, 0.8864], ["O", 0.9555, 0.9527, 0.4894], ["N", 0.5252, 0.1807, 0.6648], ["O", 0.2654, 0.6559, 0.713], ["N", 0.7409, 0.9971, 0.5648], ["O", 0.5954, 0.1486, 0.7534], ["Hf", 0.2076, 0.317, 0.7226], ["O", 0.0941, 0.4191, 0.6848]]}, "structure_after_r2scan": {"lattice_angstrom": [[11.106, 0.0, 0.0], [0.0, 11.106, 0.0], [0.0, 0.0, 30.734]], "sites_fractional": [["Si", 0.0345, 0.0117, 0.4524], ["Ge", 0.2265, 0.2499, 0.4599], ["Si", 0.0184, 0.5418, 0.453], ["Ge", 0.2406, 0.7097, 0.4375], ["Si", 0.519, 0.9947, 0.4464], ["Ge", 0.7251, 0.2134, 0.4545], ["Si", 0.5659, 0.498, 0.4807], ["Ge", 0.732, 0.7352, 0.4467], ["Si", 0.1125, 0.3802, 0.4108], ["Ge", 0.3687, 0.1249, 0.4122], ["Si", 0.1273, 0.8711, 0.4048], ["Ge", 0.4054, 0.595, 0.4059], ["Si", 0.6111, 0.3722, 0.4173], ["Ge", 0.8862, 0.1208, 0.4089], ["Si", 0.6236, 0.8704, 0.3999], ["Ge", 0.88, 0.6267, 0.4037], ["Si", 0.002, 0.2524, 0.3625], ["Ge", 0.251, 0.0017, 0.3615], ["Si", 0.0011, 0.7528, 0.3595], ["Ge", 0.2405, 0.4999, 0.3629], ["Si", 0.4973, 0.2493, 0.3657], ["Ge", 0.7534, 0.002, 0.3607], ["Si", 0.4967, 0.7443, 0.3591], ["Ge", 0.7409, 0.492, 0.3648], ["Si", 0.1223, 0.125, 0.3162], ["Ge", 0.3778, 0.375, 0.3162], ["Si", 0.1223, 0.625, 0.3162], ["Ge", 0.3778, 0.875, 0.3162], ["Si", 0.6223, 0.125, 0.3162], ["Ge", 0.8778, 0.375, 0.3162], ["Si", 0.6223, 0.625, 0.3162], ["Ge", 0.8778, 0.875, 0.3162], ["Si", 0.0027, 0.0, 0.271], ["Ge", 0.2472, 0.25, 0.271], ["Si", 0.0027, 0.5, 0.271], ["Ge", 0.2472, 0.75, 0.271], ["Si", 0.5027, 0.0, 0.271], ["Ge", 0.7472, 0.25, 0.271], ["Si", 0.5027, 0.5, 0.271], ["Ge", 0.7472, 0.75, 0.271], ["Si", 0.1223, 0.375, 0.2258], ["Ge", 0.3778, 0.125, 0.2258], ["Si", 0.1223, 0.875, 0.2258], ["Ge", 0.3778, 0.625, 0.2258], ["Si", 0.6223, 0.375, 0.2258], ["Ge", 0.8778, 0.125, 0.2258], ["Si", 0.6223, 0.875, 0.2258], ["Ge", 0.8778, 0.625, 0.2258], ["Si", 0.0027, 0.25, 0.1807], ["Ge", 0.2472, 0.0, 0.1807], ["Si", 0.0027, 0.75, 0.1807], ["Ge", 0.2472, 0.5, 0.1807], ["Si", 0.5027, 0.25, 0.1807], ["Ge", 0.7472, 0.0, 0.1807], ["Si", 0.5027, 0.75, 0.1807], ["Ge", 0.7472, 0.5, 0.1807], ["Si", 0.1223, 0.125, 0.1355], ["Ge", 0.3778, 0.375, 0.1355], ["Si", 0.1223, 0.625, 0.1355], ["Ge", 0.3778, 0.875, 0.1355], ["Si", 0.6223, 0.125, 0.1355], ["Ge", 0.8778, 0.375, 0.1355], ["Si", 0.6223, 0.625, 0.1355], ["Ge", 0.8778, 0.875, 0.1355], ["Si", 0.0088, 0.9984, 0.0876], ["Ge", 0.249, 0.2466, 0.0874], ["Si", 0.0044, 0.4958, 0.0887], ["Ge", 0.2464, 0.7526, 0.0911], ["Si", 0.5042, 0.0004, 0.0886], ["Ge", 0.7537, 0.2443, 0.0914], ["Si", 0.5026, 0.4972, 0.092], ["Ge", 0.7483, 0.7495, 0.0906], ["Si", 0.1169, 0.3668, 0.0407], ["Ge", 0.3965, 0.139, 0.0408], ["Si", 0.1379, 0.8813, 0.0406], ["Ge", 0.3725, 0.6171, 0.0501], ["Si", 0.6193, 0.3667, 0.048], ["Ge", 0.8845, 0.1261, 0.0427], ["Si", 0.6215, 0.8641, 0.044], ["Ge", 0.8917, 0.6446, 0.0445], ["Si", 0.9675, 0.2731, 0.993], ["Ge", 0.2956, 0.9946, 0.9941], ["Si", 0.0396, 0.7374, 0.9965], ["Ge", 0.2334, 0.5126, 0.0021], ["Si", 0.5425, 0.2428, 0.9914], ["Ge", 0.7385, 0.0077, 0.0023], ["Si", 0.4847, 0.7388, 0.0041], ["Ge", 0.7791, 0.4769, 0.0191], ["N", 0.1364, 0.6259, 0.4723], ["O", 0.7964, 0.1782, 0.7486], ["Y", 0.21, 0.5638, 0.6467], ["Hf", 0.8518, 0.0926, 0.6121], ["O", 0.2171, 0.4354, 0.7701], ["O", 0.199, 0.5124, 0.5696], ["O", 0.6034, 0.142, 0.8398], ["O", 0.245, 0.1644, 0.6806], ["Y", 0.6506, 0.0901, 0.9049], ["O", 0.0041, 0.6076, 0.6515], ["O", 0.388, 0.621, 0.7866], ["O", 0.9964, 0.767, 0.8587], ["Hf", 0.8924, 0.8751, 0.9034], ["O", 0.0032, 0.9978, 0.8776], ["Y", 0.1436, 0.9975, 0.6632], ["O", 0.1403, 0.0976, 0.4742], ["O", 0.8241, 0.4267, 0.6876], ["O", 0.3077, 0.4658, 0.9559], ["O", 0.6635, 0.5252, 0.617], ["O", 0.9844, 0.7991, 0.9539], ["O", 0.3837, 0.4871, 0.8698], ["O", 0.0449, 0.2367, 0.7549], ["O", 0.9818, 0.8803, 0.6701], ["O", 0.2509, 0.2406, 0.5862], ["O", 0.5069, 0.67, 0.9579], ["Y", 0.9096, 0.038, 0.7148], ["N", 0.682, 0.6725, 0.8064], ["Hf", 0.3252, 0.8475, 0.5993], ["O", 0.7859, 0.7308, 0.8882], ["O", 0.2184, 0.9916, 0.594], ["O", 0.9762, 0.9653, 0.587], ["Hf", 0.4097, 0.7512, 0.6959], ["O", 0.3776, 0.2475, 0.8586], ["O", 0.7883, 0.9787, 0.9478], ["O", 0.982, 0.1422, 0.6585], ["O", 0.5839, 0.8322, 0.6953], ["O", 0.52, 0.6022, 0.7068], ["O", 0.0161, 0.6737, 0.7721], ["Hf", 0.6708, 0.5229, 0.6799], ["Hf", 0.9871, 0.1803, 0.8793], ["O", 0.8639, 0.4404, 0.5786], ["Hf", 0.7259, 0.058, 0.799], ["N", 0.3202, 0.0197, 0.9374], ["O", 0.324, 0.9069, 0.6651], ["Hf", 0.1702, 0.7339, 0.8699], ["O", 0.546, 0.9287, 0.8996], ["O", 0.9295, 0.5163, 0.4933], ["O", 0.3736, 0.0534, 0.8119], ["Y", 0.7634, 0.6087, 0.5592], ["O", 0.162, 0.5734, 0.842], ["Hf", 0.5757, 0.0313, 0.5408], ["O", 0.7586, 0.9556, 0.8616], ["O", 0.1586, 0.7441, 0.6071], ["Hf", 0.9805, 0.7645, 0.6236], ["O", 0.8702, 0.4661, 0.7825], ["Hf", 0.9079, 0.2927, 0.7906], ["O", 0.7785, 0.2442, 0.5067], ["O", 0.4385, 0.5339, 0.5057], ["Y", 0.6394, 0.3446, 0.5787], ["Hf", 0.1518, 0.6675, 0.5407], ["O", 0.9791, 0.7287, 0.5523], ["O", 0.5887, 0.3682, 0.6999], ["Y", 0.9361, 0.3513, 0.6381], ["O", 0.7517, 0.0284, 0.6648], ["Hf", 0.5225, 0.5564, 0.8315], ["Y", 0.8689, 0.6134, 0.8298], ["Hf", 0.3942, 0.8361, 0.92], ["O", 0.4921, 0.91, 0.4902], ["Hf", 0.6474, 0.8056, 0.8568], ["O", 0.7506, 0.2457, 0.6301], ["O", 0.2615, 0.7168, 0.9233], ["Y", 0.9372, 0.3438, 0.5245], ["Hf", 0.6498, 0.1964, 0.6916], ["O", 0.5195, 0.3971, 0.7967], ["Hf", 0.4739, 0.4824, 0.926], ["O", 0.8662, 0.3803, 0.9863], ["O", 0.1158, 0.6174, 0.9864], ["N", 0.8266, 0.9104, 0.7663], ["O", 0.5989, 0.899, 0.7988], ["O", 0.6596, 0.466, 0.5197], ["Hf", 0.3032, 0.0853, 0.874], ["O", 0.0891, 0.9842, 0.7383], ["O", 0.2036, 0.7865, 0.8056], ["Y", 0.2199, 0.3797, 0.8448], ["O", 0.9625, 0.2107, 0.5772], ["O", 0.318, 0.3958, 0.6764], ["Hf", 0.8687, 0.882, 0.5416], ["O", 0.1605, 0.178, 0.8631], ["O", 0.3977, 0.853, 0.9895], ["N", 0.8485, 0.1676, 0.8352], ["O", 0.2854, 0.8928, 0.869], ["O", 0.0138, 0.3424, 0.845], ["O", 0.8039, 0.7726, 0.6023], ["Y", 0.397, 0.0577, 0.719], ["Hf", 0.4731, 0.2168, 0.804], ["Y", 0.1201, 0.1102, 0.553], ["O", 0.7742, 0.7737, 0.5006], ["O", 0.1382, 0.3001, 0.513], ["N", 0.5318, 0.3154, 0.9449], ["O", 0.5839, 0.7199, 0.5602], ["Hf", 0.3697, 0.2578, 0.6374], ["O", 0.3773, 0.6956, 0.6343], ["Hf", 0.2033, 0.6222, 0.7761], ["O", 0.6201, 0.0855, 0.4709], ["Y", 0.4244, 0.4519, 0.7363], ["O", 0.3569, 0.2982, 0.4902], ["N", 0.3046, 0.7635, 0.5357], ["Y", 0.3965, 0.8563, 0.8089], ["Y", 0.645, 0.8745, 0.6278], ["O", 0.6297, 0.1213, 0.9819], ["O", 0.3512, 0.2466, 0.7528], ["O", 0.4869, 0.9331, 0.586], ["O", 0.5392, 0.1888, 0.5573], ["Hf", 0.307, 0.375, 0.546], ["O", 0.771, 0.6589, 0.7106], ["O", 0.3784, 0.8713, 0.7425], ["Y", 0.941, 0.5569, 0.7191], ["O", 0.4373, 0.3807, 0.5926], ["O", 0.9891, 0.2213, 0.9447], ["O", 0.6015, 0.6413, 0.4653], ["Hf", 0.4723, 0.7243, 0.5144], ["O", 0.4762, 0.7332, 0.8627], ["Y", 0.0256, 0.8817, 0.7918], ["Hf", 0.6936, 0.7885, 0.7513], ["O", 0.6116, 0.5222, 0.8854], ["O", 0.9653, 0.9648, 0.4955], ["N", 0.4983, 0.149, 0.6629], ["O", 0.2537, 0.6413, 0.7118], ["N", 0.736, 0.995, 0.5682], ["O", 0.5736, 0.124, 0.7515], ["Hf", 0.1831, 0.299, 0.7223], ["O", 0.0836, 0.412, 0.685]]}, "definitions": "The barrier for holes is the channel's valence edge less the insulator's, and that for electrons is the insulator's conduction edge less the channel's. By our own rule, the glass's valence edge passes over one filled level for every 20 anions, which in oxides usually puts it 0.2 to 0.7 eV under the highest, and with nitrogen can put it further. Its conduction edge passes over up to as many empty levels that are spread over fewer than ten atoms.", "run_times": ["r²SCAN and HSE06 on the channel's crystal in our DFT code (8 atoms): 40 s on 16 vCPUs (AMD EPYC).", "melt, quench and vibrations of the glass with PET-MAD, 6 runs (95 atoms): 874 to 1,043 s each on 4 vCPUs (Intel Xeon).", "r²SCAN relaxation of the glass in our DFT code, 6 runs (95 atoms): 174 to 1,199 s each on 16 vCPUs (AMD EPYC, Intel Xeon).", "levels of the glass in our DFT code, once with HSE06 and twice with dielectric-dependent PBE0, 6 runs (95 atoms): 443 to 606 s each on 16 vCPUs (AMD EPYC, Intel Xeon).", "melt and quench of the insulator on the channel with PET-MAD, 10 runs (220 atoms): 545 to 1,591 s each on 16 vCPUs (AMD EPYC, Intel Xeon).", "r²SCAN relaxation of the stack in our DFT code, 10 runs (220 atoms): 201 to 731 s each on 16 vCPUs (AMD EPYC, Intel Xeon)."]}